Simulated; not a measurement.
{"series": "AlN with 8 B on cation sites, in a cell of 48 formula units, as a film", "what_changes": "the strain", "about": "These values are gathered from the members' own records, and the series may have further members that aren't given here. A pair of members is compared in the methods that have both. The methods disagree on it if two put it in opposite orders, each by more than any stated margin, and it's otherwise too close to tell if one is within that margin. Signs are counted likewise. A percentage is null where the mean size is within the margin. Agreement between methods doesn't show that they're right.", "quantities": [{"quantity": "the wurtzite phase's gap, in eV", "methods_and_checks": ["DFT, from structures that the learned potential PET-MAD proposed. Each semilocal functional has its own relaxations, and any other method is a single point on those of r²SCAN+rVV10. A film is a bulk cell, strained from its own composition's stress-free wurtzite phase. The gap counts a defect's level. The nearest checks against measurements follow. The HSE06 gap, against AlScN, AlBN, AlYN and ZnMgO films: 12% off on 13 values (mark 10%); the changes are 39% off; 7 of 8 go the right way. This missed our marks."], "members": [{"member": "-3%", "r²SCAN+rVV10": 4.78, "r²SCAN": 4.69, "PBEsol": 4.48, "LDA": 4.52, "HSE06": 5.48}, {"member": "-2%", "r²SCAN+rVV10": 5.23, "r²SCAN": 4.73, "PBEsol": 4.48, "LDA": 4.64, "HSE06": 5.98}, {"member": "-1%", "r²SCAN+rVV10": 5.15, "r²SCAN": 5.15, "PBEsol": 4.39, "LDA": 4.63, "HSE06": 5.91}, {"member": "0%", "r²SCAN+rVV10": 4.99, "r²SCAN": 5.0, "PBEsol": 4.23, "LDA": 4.48, "HSE06": 5.76}, {"member": "1%", "r²SCAN+rVV10": 4.82, "r²SCAN": 4.83, "PBEsol": 4.06, "LDA": 4.31, "HSE06": 5.59}, {"member": "2%", "r²SCAN+rVV10": 4.64, "r²SCAN": 4.66, "PBEsol": 3.89, "LDA": 4.14, "HSE06": 5.42}, {"member": "3%", "r²SCAN+rVV10": 3.83, "r²SCAN": 3.81, "PBEsol": 3.22, "LDA": 3.75, "HSE06": 4.57}], "agreement": {"margin": 0.03, "all methods": {"on_each_member's_sign": {"agree": 7, "disagree": 0}, "on_each_pair's_order": {"agree": 13, "disagree": 6, "too_close_to_tell": 2}}, "r²SCAN against r²SCAN+rVV10": {"on_each_member's_sign": {"agree": 7, "disagree": 0}, "on_each_pair's_order": {"agree": 17, "disagree": 3, "too_close_to_tell": 1}, "mean_difference": -0.0814, "mean_absolute_difference_as_percent_of_the_mean_size": 1.9, "mean_absolute_difference_in_changes_between_members_as_percent_of_their_mean_size": 33.0}, "PBEsol against r²SCAN+rVV10": {"on_each_member's_sign": {"agree": 7, "disagree": 0}, "on_each_pair's_order": {"agree": 17, "disagree": 3, "too_close_to_tell": 1}, "mean_difference": -0.67, "mean_absolute_difference_as_percent_of_the_mean_size": 14.0, "mean_absolute_difference_in_changes_between_members_as_percent_of_their_mean_size": 31.1}, "LDA against r²SCAN+rVV10": {"on_each_member's_sign": {"agree": 7, "disagree": 0}, "on_each_pair's_order": {"agree": 18, "disagree": 2, "too_close_to_tell": 1}, "mean_difference": -0.424, "mean_absolute_difference_as_percent_of_the_mean_size": 8.9, "mean_absolute_difference_in_changes_between_members_as_percent_of_their_mean_size": 37.9}, "HSE06 against r²SCAN+rVV10": {"on_each_member's_sign": {"agree": 7, "disagree": 0}, "on_each_pair's_order": {"agree": 21, "disagree": 0}, "mean_difference": 0.753, "mean_absolute_difference_as_percent_of_the_mean_size": 15.8, "mean_absolute_difference_in_changes_between_members_as_percent_of_their_mean_size": 5.9}}}, {"quantity": "the barrier to uniform reversal by the layered hexagonal structure, in meV per formula unit", "methods_and_checks": ["DFT, from structures that the learned potential PET-MAD proposed. Each semilocal functional has its own relaxations, and any other method is a single point on those of r²SCAN+rVV10. A film is a bulk cell, strained from its own composition's stress-free wurtzite phase. A barrier is its top over the starting state, so it leaves out the larger climb from any lower structure on the way. Barriers have no measured values. The nearest checks against measurements follow, for r²SCAN+rVV10. The steepest slope of a uniform reversal's energy against its polarisation, in stress-free cells, against alloy films' coercive fields: 4.0 times as large on 9 values (mark 50%). This missed our marks. In clamped AlScN it's 6 times. Films switch by nuclei and moving walls. That slope's relative changes, against those of coercive fields: the changes are 39% off; 12 of 14 go the right way. This met our marks."], "members": [{"member": "-3%", "r²SCAN+rVV10": 479.0, "r²SCAN": 463.2, "PBEsol": 471.7, "LDA": 494.6, "HSE06": 471.5}, {"member": "-2%", "r²SCAN+rVV10": 441.9, "r²SCAN": 431.1, "PBEsol": 433.9, "LDA": 454.7, "HSE06": 435.6}, {"member": "-1%", "r²SCAN+rVV10": 402.9, "r²SCAN": 394.5, "PBEsol": 392.5, "LDA": 410.3, "HSE06": 398.2}, {"member": "0%", "r²SCAN+rVV10": 364.4, "r²SCAN": 359.0, "PBEsol": 351.7, "LDA": 366.6, "HSE06": 360.9}, {"member": "1%", "r²SCAN+rVV10": 326.9, "r²SCAN": 324.2, "PBEsol": 312.5, "LDA": 324.6, "HSE06": 324.5}, {"member": "2%", "r²SCAN+rVV10": 290.8, "r²SCAN": 290.4, "PBEsol": 275.4, "LDA": 284.9, "HSE06": 289.4}, {"member": "3%", "r²SCAN+rVV10": 257.5, "r²SCAN": 259.7, "PBEsol": 240.5, "LDA": 246.7, "HSE06": 258.0}], "agreement": {"margin": 2.0, "all methods": {"on_each_member's_sign": {"agree": 7, "disagree": 0}, "on_each_pair's_order": {"agree": 21, "disagree": 0}}, "r²SCAN against r²SCAN+rVV10": {"on_each_member's_sign": {"agree": 7, "disagree": 0}, "on_each_pair's_order": {"agree": 21, "disagree": 0}, "mean_difference": -5.9, "mean_absolute_difference_as_percent_of_the_mean_size": 1.8, "mean_absolute_difference_in_changes_between_members_as_percent_of_their_mean_size": 7.7}, "PBEsol against r²SCAN+rVV10": {"on_each_member's_sign": {"agree": 7, "disagree": 0}, "on_each_pair's_order": {"agree": 21, "disagree": 0}, "mean_difference": -12.2, "mean_absolute_difference_as_percent_of_the_mean_size": 3.3, "mean_absolute_difference_in_changes_between_members_as_percent_of_their_mean_size": 4.6}, "LDA against r²SCAN+rVV10": {"on_each_member's_sign": {"agree": 7, "disagree": 0}, "on_each_pair's_order": {"agree": 21, "disagree": 0}, "mean_difference": 2.71, "mean_absolute_difference_as_percent_of_the_mean_size": 2.2, "mean_absolute_difference_in_changes_between_members_as_percent_of_their_mean_size": 12.1}, "HSE06 against r²SCAN+rVV10": {"on_each_member's_sign": {"agree": 7, "disagree": 0}, "on_each_pair's_order": {"agree": 21, "disagree": 0}, "mean_difference": -3.61, "mean_absolute_difference_as_percent_of_the_mean_size": 1.0, "mean_absolute_difference_in_changes_between_members_as_percent_of_their_mean_size": 3.5}}}, {"quantity": "the barrier on the lowest free path found, in meV per formula unit", "methods_and_checks": ["DFT, from structures that the learned potential PET-MAD proposed. Each semilocal functional has its own relaxations, and any other method is a single point on those of r²SCAN+rVV10. A film is a bulk cell, strained from its own composition's stress-free wurtzite phase. A barrier is its top over the starting state, so it leaves out the larger climb from any lower structure on the way. On a free path the rows of atoms needn't reverse in step, so its barrier depends on the cell's size. The main method is r²SCAN+rVV10. The other methods have only the saddle that is highest in the main one. Barriers have no measured values. The nearest checks against measurements follow, for r²SCAN+rVV10. The steepest slope of a uniform reversal's energy against its polarisation, in stress-free cells, against alloy films' coercive fields: 4.0 times as large on 9 values (mark 50%). This missed our marks. In clamped AlScN it's 6 times. Films switch by nuclei and moving walls. That slope's relative changes, against those of coercive fields: the changes are 39% off; 12 of 14 go the right way. This met our marks."], "members": [{"member": "-3%", "r²SCAN+rVV10": 83.0, "r²SCAN": 77.5, "PBEsol": 85.5, "LDA": 91.1, "HSE06": 80.0}, {"member": "-2%", "r²SCAN+rVV10": 86.5, "r²SCAN": 82.7, "PBEsol": 84.6, "LDA": 88.7, "HSE06": 82.4}, {"member": "-1%", "r²SCAN+rVV10": 84.2, "r²SCAN": 80.2, "PBEsol": 82.2, "LDA": 86.1, "HSE06": 80.3}, {"member": "0%", "r²SCAN+rVV10": 81.6, "r²SCAN": 77.9, "PBEsol": 79.5, "LDA": 83.3, "HSE06": 77.9}, {"member": "1%", "r²SCAN+rVV10": 77.4, "r²SCAN": 72.9, "PBEsol": 77.2, "LDA": 81.6, "HSE06": 73.9}, {"member": "2%", "r²SCAN+rVV10": 75.6, "r²SCAN": 72.6, "PBEsol": 72.8, "LDA": 76.1, "HSE06": 72.1}, {"member": "3%", "r²SCAN+rVV10": 71.3, "r²SCAN": 69.5, "PBEsol": 66.3, "LDA": 68.9, "HSE06": 68.0}], "agreement": {"margin": 2.0, "all methods": {"on_each_member's_sign": {"agree": 7, "disagree": 0}, "on_each_pair's_order": {"agree": 16, "disagree": 2, "too_close_to_tell": 3}}, "r²SCAN against r²SCAN+rVV10": {"on_each_member's_sign": {"agree": 7, "disagree": 0}, "on_each_pair's_order": {"agree": 18, "disagree": 0, "too_close_to_tell": 3}, "mean_difference": -3.76, "mean_absolute_difference_as_percent_of_the_mean_size": 4.7, "mean_absolute_difference_in_changes_between_members_as_percent_of_their_mean_size": 21.1}, "PBEsol against r²SCAN+rVV10": {"on_each_member's_sign": {"agree": 7, "disagree": 0}, "on_each_pair's_order": {"agree": 17, "disagree": 0, "too_close_to_tell": 4}, "mean_difference": -1.64, "mean_absolute_difference_as_percent_of_the_mean_size": 2.9, "mean_absolute_difference_in_changes_between_members_as_percent_of_their_mean_size": 40.8}, "LDA against r²SCAN+rVV10": {"on_each_member's_sign": {"agree": 7, "disagree": 0}, "on_each_pair's_order": {"agree": 16, "disagree": 1, "too_close_to_tell": 4}, "mean_difference": 2.31, "mean_absolute_difference_as_percent_of_the_mean_size": 3.8, "mean_absolute_difference_in_changes_between_members_as_percent_of_their_mean_size": 57.6}, "HSE06 against r²SCAN+rVV10": {"on_each_member's_sign": {"agree": 7, "disagree": 0}, "on_each_pair's_order": {"agree": 18, "disagree": 0, "too_close_to_tell": 3}, "mean_difference": -3.57, "mean_absolute_difference_as_percent_of_the_mean_size": 4.5, "mean_absolute_difference_in_changes_between_members_as_percent_of_their_mean_size": 6.9}}}, {"quantity": "the polarisation that reverses by the layered hexagonal structure, in μC/cm²", "methods_and_checks": ["DFT, from structures that the learned potential PET-MAD proposed. Each semilocal functional has its own relaxations, and any other method is a single point on those of r²SCAN+rVV10. A film is a bulk cell, strained from its own composition's stress-free wurtzite phase. The nearest checks against measurements follow, for r²SCAN+rVV10. The polarisation, against the remanent one of AlScN, AlBN, AlYN, AlGdN, GaScN and ZnMgO films: 7% off on 15 values (mark 10%); the changes are 37% off; 6 of 6 go the right way. This met our marks."], "members": [{"member": "-3%", "r²SCAN+rVV10": 156.3, "r²SCAN": 155.6, "PBEsol": 156.9, "LDA": 159.8}, {"member": "-2%", "r²SCAN+rVV10": 152.3, "r²SCAN": 151.0, "PBEsol": 152.0, "LDA": 154.6}, {"member": "-1%", "r²SCAN+rVV10": 147.8, "r²SCAN": 147.4, "PBEsol": 147.1, "LDA": 149.5}, {"member": "0%", "r²SCAN+rVV10": 143.3, "r²SCAN": 143.0, "PBEsol": 142.2, "LDA": 144.5}, {"member": "1%", "r²SCAN+rVV10": 138.8, "r²SCAN": 138.6, "PBEsol": 137.4, "LDA": 139.6}, {"member": "2%", "r²SCAN+rVV10": 134.7, "r²SCAN": 134.7, "PBEsol": 133.0, "LDA": 134.6}, {"member": "3%", "r²SCAN+rVV10": 132.1, "r²SCAN": 132.3, "PBEsol": 129.6, "LDA": 130.4}], "agreement": {"margin": 0.3, "all methods": {"on_each_member's_sign": {"agree": 7, "disagree": 0}, "on_each_pair's_order": {"agree": 21, "disagree": 0}}, "r²SCAN against r²SCAN+rVV10": {"on_each_member's_sign": {"agree": 7, "disagree": 0}, "on_each_pair's_order": {"agree": 21, "disagree": 0}, "mean_difference": -0.386, "mean_absolute_difference_as_percent_of_the_mean_size": 0.3, "mean_absolute_difference_in_changes_between_members_as_percent_of_their_mean_size": 5.2}, "PBEsol against r²SCAN+rVV10": {"on_each_member's_sign": {"agree": 7, "disagree": 0}, "on_each_pair's_order": {"agree": 21, "disagree": 0}, "mean_difference": -1.01, "mean_absolute_difference_as_percent_of_the_mean_size": 0.8, "mean_absolute_difference_in_changes_between_members_as_percent_of_their_mean_size": 11.0}, "LDA against r²SCAN+rVV10": {"on_each_member's_sign": {"agree": 7, "disagree": 0}, "on_each_pair's_order": {"agree": 21, "disagree": 0}, "mean_difference": 1.1, "mean_absolute_difference_as_percent_of_the_mean_size": 1.1, "mean_absolute_difference_in_changes_between_members_as_percent_of_their_mean_size": 18.2}}}]}